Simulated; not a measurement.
{"formula": "LaCo2Si4", "space_group": "Pnma", "property": "relaxed structure and formation energy", "method": {"name": "r²SCAN", "program": "dft", "known_error": "On alloys and other crystals with few anions or none in our tests, it missed measured formation enthalpies by 0.05 eV per atom and volumes by 1.5% on average. Its competing phases and elements may have used any of our builds. Put on one zero, their energies agreed within 0.13 meV per atom in nine of ten, but about one magnetic run in fifty ended in another state."}, "notes": ["The hull is built from a list of measured and predicted phases of these elements, in the same method. Most of those were relaxed by a learned potential and then loosely by DFT, which in a few left the potential's cell as it was.", "In our tests the cohesive energies of 22 transition metals missed by 0.4 eV per atom on average, and a compound carries its elements' errors in proportion.", "The states at the Fermi level are averaged over about 0.1 eV.", "A label such as Co1 counts that element's sites, in the structure's order.", "The formation energy is relative to double hcp La, ferromagnetic fcc Co (lower in r²SCAN than its usual form) and diamond Si.", "Our list of phases has no other structure of this formula, so none was compared.", "r²SCAN puts the magnetic metals Cr, Fe and Co too low in energy beside many of their compounds, so one that has been made can seem unstable, most of all where that element is among its competing phases. In our tests, the formation energies of CoSb, Co₂P, Zr₂Co, HfCo₂, FeGe, FeSi and Cr₃Si lay about 0.1 to 0.2 eV per atom above measured ones, but those of Pt's alloys with Cr or Fe (CrPt₃, FePt, FePt₃ and Fe₃Pt) lay about as far below."], "caution": "Some of these results are doubtful; see the notes after them.", "values": {"formation_energy_eV_per_atom": -0.543, "energy_above_hull_meV_per_atom": 36, "cohesive_energy_eV_per_atom": 5.12, "band_gap_eV": 0.0, "states_at_fermi_level_per_eV_per_atom": 0.31, "unenhanced_sommerfeld_coefficient_mJ_per_K2_per_mol_of_atoms": 0.73, "density_g_per_cm3": 5.87, "volume_Å3_per_atom": 14.91, "magnetic_order": "none", "list_of_orders": [{"order": "parallel spins (0.4 μB on Co)", "energy_meV_per_magnetic_atom": 0}, {"order": "no moments", "energy_meV_per_magnetic_atom": 3.2}, {"order": "spins opposed in all of the Co2–Co2 pairs at 5.47 Å (0.4 μB on Co)", "energy_meV_per_magnetic_atom": 4.9}], "dimensions_of_bonding": 3, "is_polar": false, "nearest_neighbours_Å": {"Co–Si": 2.19, "La–Si": 3.03}, "neighbours": {"La": "11 Si at 3.03 to 3.40 Å, 6 Co at 3.21 to 3.58 Å and 2 La at 3.90 Å", "Co1": "7 Si at 2.19 to 2.45 Å and 2 La at 3.21 Å", "Co2": "7 Si at 2.31 to 2.47 Å, 2 Co at 2.92 Å and 3 La (2 at 3.30 and 1 at 3.45 Å)", "Si1": "4 Co (1 at 2.19, 1 at 2.31 and 2 at 2.35 Å), 5 Si (1 at 2.55, 2 at 2.60 and 2 at 2.67 Å) and 2 La at 3.27 and 3.40 Å [2 more Si at 3.08 Å]", "Si2 and Si4": "3 Co at 2.33 to 2.35 Å, 4 Si at 2.55 to 2.76 Å and 3 La at 3.03 to 3.25 Å [more Si from 3.08 Å]", "Si3": "4 Co (1 at 2.38, 2 at 2.45 and 1 at 2.47 Å), 5 Si (1 at 2.58 and 4 at 2.67 Å) and 3 La (2 at 3.22 and 1 at 3.35 Å)"}, "lowest_mixture_of_other_formulas": [{"formula": "LaCoSi3", "space_group": "I4mm", "share_of_atoms": 0.714, "formation_energy_eV_per_atom": -0.62, "structure_is_from": "the Materials Project"}, {"formula": "CoSi", "space_group": "P2_13", "share_of_atoms": 0.286, "formation_energy_eV_per_atom": -0.479, "structure_is_from": "the Materials Project"}], "energy_above_that_mixture_meV_per_atom": 36}, "structure": {"cell": {"a": 16.119, "b": 3.899, "c": 6.643}, "sites": [["La", "4c", 0.1137, 0.25, 0.0084], ["Co", "4c", 0.2293, 0.25, 0.5489], ["Co", "4c", 0.4636, 0.25, 0.8622], ["Si", "4c", 0.0952, 0.25, 0.499], ["Si", "4c", 0.2926, 0.25, 0.2334], ["Si", "4c", 0.3107, 0.25, 0.8474], ["Si", "4c", 0.4639, 0.25, 0.2154]], "relaxed_in": "r²SCAN", "before_relaxation": {"source": "a guess, made by putting other elements into a known structure and scaling its cell", "space_group": "Pnma", "cell": {"a": 16.494, "b": 4.046, "c": 6.358}, "sites": [["La", "4c", 0.1419, 0.25, 0.0016], ["Co", "4c", 0.2135, 0.25, 0.5182], ["Co", "4c", 0.4653, 0.25, 0.7494], ["Si", "4c", 0.0683, 0.25, 0.4845], ["Si", "4c", 0.3057, 0.25, 0.2208], ["Si", "4c", 0.3179, 0.25, 0.8045], ["Si", "4c", 0.4691, 0.25, 0.3617]]}}, "notes_on_the_results": {"notes": ["DFT reaches this structure both by itself and after a learned potential has taken the relaxation's first steps. No distortion of lower symmetry was looked for, except any that an order of spins or orbitals brings, so the crystal may be unstable against one.", "The crystal's relaxation moved far from the starting structure.", "This is the lowest state found from 11 collinear starts. The list's distances and energies, per magnetic atom, are from rougher runs with fewer k-points, on the structure relaxed from parallel spins. With the two compared states relaxed and with the full k-points, this state lies 6.8 meV per magnetic atom below parallel spins. The atoms that count as magnetic here are half of the Co."]}, "run_times": {"relaxation_and_ground_state": ["The learned potential PET-OMat, first guess at the structure, which DFT may not use (28 atoms): 14 s on 4 vCPUs (AMD EPYC).", "r²SCAN single point, 2 runs (28 atoms, 24 k-points, spin-polarised): 39 to 57 s each on 4 vCPUs (Intel Xeon).", "r²SCAN single point, 23 runs: from 6 s (28 atoms, 100 k-points, light settings) to 3.4 min (56 atoms, 48 k-points, spin-polarised, light settings) on 16 vCPUs, summing to 18 min.", "r²SCAN relaxation, 4 runs (28 atoms): from 20 s (100 k-points, 8 steps) to 74 s (100 k-points, spin-polarised, 7 steps) on 16 vCPUs, summing to 2.4 min.", "r²SCAN single point, 4 runs (spin-polarised, light settings): from 99 s (28 atoms, 100 k-points) to 4.3 min (56 atoms, 48 k-points) on 16 vCPUs, summing to 12 min.", "r²SCAN single point with band energies (28 atoms, 112 k-points, bands at 134 k-points): 29 s on 16 vCPUs (AMD EPYC).", "Together these used 8.9 vCPU-hours."]}}